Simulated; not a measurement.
{"material": "amorphous SiO₂/largely crystalline HfO₂ with an oxide layer of 75% Zr and 25% Ti", "family": "dipole layers between amorphous silica and largely crystalline hafnia", "design": {"dopant": "Zr", "codopant": "Ti", "share": 25}, "added_cations_1e14_per_cm2": {"Ti": 1.81, "Zr": 5.44}, "method": "Learned potentials made this structure. NEP89 quenched the two films, and PET-MAD relaxed them, and then, with every mass set to 25 u, melted the middle of the stack at 5000 K, held it at 3200 K for 4.5 ps, cooled it to 1400 K in 9 ps and then to 100 K, and relaxed it. r²SCAN at 500 eV (PAW, Γ point, dipole correction) then relaxed it for up to 12 steps, towards 0.12 eV/Å. Atoms tagged 0 stayed where the potentials put them, and those tagged 2 moved as one body. The undoped stacks' and crystalline oxides' values were calculated beforehand in the DFT code, with the same PAW files. A threshold shift is the vacuum step of a blank, which is the same stack with a layer of HfO₂, less this stack's.", "check_against_measurements": "This method missed its check: for six elements, differences between mean shifts were 0.32 V off, where 0.25 was allowed and predicting no change gives 0.44. That supports a large change's direction, and not its size. The other quantities are unchecked. Measured with Ti alone, in other stacks: about +0.25 V for 1 nm of its oxide (Maeng et al., Applied Physics Letters 96, 082905, 2010). No measured shift was compared for Zr.", "limits": "There is no silicon channel, gate metal or fixed charge, and the layer was put at the interface by hand. The potentials have no explicit long-range electrostatics. PET-MAD's energies favour large dipoles more than r²SCAN's do, so it probably exaggerates differences between layers. The slab's free faces can set its gap. The melt's height is fixed by an assumed volume for each oxide, which the added thickness mostly repeats.", "note": "This is one small glass. Its step scatters from glass to glass by 0.6 to 1.2 V, depending on the layer, so only the mean of many is a prediction. A state's shares are as the DFT code divides it among the atoms, and another division would give other shares.", "zero_of_the_shifts": "The blank only adds HfO₂ to HfO₂, which should shift nothing, yet its vacuum step lies 0.26 ± 0.05 V from that of the stack with no layer, for an unknown cause. So the zero of these shifts is unsure by about that much, and those from the blank were mostly more negative than the measured ones. This layer's mean shift is negative from the blank and positive from the stack with no layer, so the calculation doesn't show which way it moves a threshold.", "threshold_shift_of_all_cells_V": {"mean": -0.047, "standard_error": 0.061, "cells": 127, "mean_from_the_stack_with_no_layer": 0.218}, "r2SCAN": {"vacuum_step_hafnia_less_silica_eV": -1.825, "slab_gap_eV": 3.528, "highest_filled_state_shares": {"Si": 0.01, "O": 0.96, "Hf": 0.02, "Ti": 0.0, "Zr": 0.01}, "lowest_empty_state_shares": {"Si": 0.01, "O": 0.25, "Hf": 0.04, "Ti": 0.68, "Zr": 0.02}, "threshold_shift_V": 0.22, "largest_force_left_eV_per_angstrom": 0.112, "dopants": {"Ti": {"effective_coordination_number": 4.41, "oxygen_bond_angstrom": 1.884, "share_of_its_oxygens_on_Si": 0.44, "share_of_its_oxygens_on_Hf": 0.44}, "Zr": {"effective_coordination_number": 4.95, "oxygen_bond_angstrom": 2.05, "share_of_its_oxygens_on_Si": 0.48, "share_of_its_oxygens_on_Hf": 0.48}}, "Si_O_Si_bridges": 39, "oxygens_on_one_Si": 18, "O_O_bonds": 0}, "structure_from_the_learned_potentials": {"cell_angstrom": [10.5, 10.5, 29.0], "elements": "Si Si O O Si O O Si O Si Si Si O O O O Si Si O O O O Si O O O O O Si O Si O O O O O Si O Si O Si O O O O O O O O O Si O Si Si Si Si O Si O O O O O Si Si O O O O O O Si O Hf O Hf O O O O O O O O O Hf O Hf Hf O O O O O O Hf Hf O Hf Hf O O O O O O Hf Hf O Hf Hf Hf O O Hf O Hf O O Hf O Hf O O Hf Hf O Hf O O O O O O Hf O O O O Hf O Hf O O O Ti O O O O O Ti O O O O Zr O O O Zr O Zr O Zr Zr O Zr", "tags": "011000010001101000101101010110100101011010111000000101110001111011010101222121111121211212211212111121122221112122212222222212112221112211221111111111111111111111111111", "positions_angstrom": [[4.136, 7.156, 6.313], [7.037, 8.784, 12.44], [10.162, 6.997, 11.874], [8.192, 3.64, 8.632], [0.783, 10.255, 5.965], [3.46, 0.611, 8.997], [5.888, 6.121, 8.532], [3.94, 6.458, 11.706], [10.328, 5.417, 7.91], [1.398, 2.364, 6.459], [1.23, 7.497, 5.884], [8.86, 6.572, 16.49], [7.59, 7.691, 11.337], [1.045, 3.868, 6.035], [2.86, 2.779, 10.239], [9.166, 0.664, 8.83], [3.33, 0.616, 7.39], [4.938, 7.411, 8.929], [4.898, 6.558, 12.98], [4.761, 0.127, 6.851], [5.228, 1.302, 13.142], [2.002, 2.601, 14.773], [5.347, 4.935, 7.51], [3.219, 0.426, 11.636], [4.253, 4.158, 8.419], [2.014, 8.851, 17.921], [7.31, 9.97, 7.066], [1.324, 6.586, 9.88], [8.89, 6.841, 10.832], [4.71, 5.647, 6.194], [8.702, 3.708, 10.167], [0.608, 2.029, 7.84], [0.932, 1.259, 5.33], [1.085, 0.866, 10.171], [3.703, 7.352, 7.872], [3.76, 5.044, 10.973], [5.804, 9.42, 7.135], [5.403, 3.101, 10.754], [0.836, 3.758, 14.844], [8.168, 1.87, 6.685], [10.451, 1.619, 9.258], [9.794, 10.191, 6.562], [10.299, 0.718, 13.03], [5.497, 9.336, 12.245], [2.379, 6.801, 12.278], [0.265, 6.257, 5.441], [1.03, 7.616, 7.514], [5.348, 8.243, 6.066], [2.071, 10.156, 6.984], [5.714, 8.797, 8.638], [7.937, 3.423, 7.058], [10.16, 2.991, 10.057], [8.584, 0.428, 7.309], [2.678, 1.19, 10.263], [4.138, 3.778, 10.048], [1.166, 7.353, 11.301], [6.418, 3.913, 6.881], [10.377, 4.962, 6.348], [2.784, 7.264, 5.457], [4.398, 7.429, 10.46], [0.521, 4.856, 13.67], [8.618, 5.262, 10.663], [7.499, 3.556, 19.646], [0.256, 6.779, 8.679], [4.443, 10.483, 12.757], [7.236, 8.055, 13.898], [2.973, 2.084, 6.76], [9.427, 7.416, 9.386], [0.846, 8.879, 5.114], [7.962, 2.826, 11.264], [8.918, 4.305, 6.103], [8.771, 0.525, 13.488], [3.555, 0.321, 23.822], [10.175, 7.318, 22.358], [6.041, 2.069, 22.058], [8.674, 5.344, 19.766], [6.039, 5.568, 22.065], [2.771, 7.311, 15.506], [5.472, 9.058, 15.543], [4.701, 3.893, 20.235], [10.004, 9.161, 18.268], [1.31, 8.942, 11.222], [0.79, 9.067, 22.066], [4.99, 2.044, 18.585], [0.788, 5.57, 22.072], [0.634, 7.387, 18.496], [7.186, 3.091, 16.986], [2.262, 2.07, 23.45], [5.796, 0.184, 18.403], [8.804, 3.818, 23.827], [8.764, 2.074, 21.863], [4.624, 7.361, 20.082], [9.964, 0.366, 20.265], [3.517, 2.076, 21.866], [6.862, 8.748, 19.061], [10.175, 3.819, 22.355], [0.934, 0.278, 17.983], [9.446, 5.987, 17.945], [3.403, 9.365, 16.044], [8.914, 2.066, 19.686], [6.04, 9.068, 22.063], [1.795, 0.174, 16.157], [9.938, 3.836, 20.192], [3.516, 9.067, 21.869], [3.553, 3.818, 23.825], [8.762, 5.568, 21.87], [2.261, 5.568, 23.455], [3.251, 9.014, 19.743], [5.316, 6.364, 16.196], [8.652, 9.311, 19.756], [2.261, 9.067, 23.453], [1.071, 6.661, 14.515], [8.804, 0.321, 23.817], [8.802, 7.319, 23.828], [7.51, 9.067, 23.451], [1.583, 4.931, 15.777], [10.178, 0.319, 22.35], [6.362, 3.817, 23.876], [3.512, 5.568, 21.868], [7.512, 2.07, 23.447], [3.552, 7.318, 23.823], [4.928, 0.319, 22.352], [6.365, 0.321, 23.876], [1.112, 3.817, 23.882], [3.252, 2.169, 19.748], [7.51, 5.567, 23.453], [4.481, 5.52, 18.318], [5.782, 7.268, 18.199], [1.115, 0.32, 23.876], [1.112, 7.321, 23.886], [6.362, 7.319, 23.879], [2.144, 0.308, 19.664], [4.664, 0.09, 20.189], [2.156, 2.069, 17.881], [4.924, 3.818, 22.351], [8.764, 9.065, 21.868], [4.029, 3.619, 16.493], [2.187, 3.801, 19.956], [0.79, 2.07, 22.063], [4.925, 7.316, 22.352], [9.693, 1.526, 17.825], [3.102, 5.528, 19.846], [6.943, 5.815, 18.846], [8.712, 10.303, 14.964], [4.491, 8.996, 17.972], [3.036, 2.036, 16.265], [10.007, 3.083, 15.486], [7.952, 1.888, 13.897], [7.975, 10.11, 12.401], [6.299, 4.358, 13.654], [1.928, 7.394, 20.104], [7.215, 9.252, 15.686], [10.299, 7.162, 15.997], [0.851, 8.551, 13.886], [7.71, 7.775, 16.779], [2.021, 5.956, 18.071], [6.438, 2.798, 12.503], [4.283, 0.682, 16.489], [9.657, 7.299, 20.132], [7.147, 0.23, 16.847], [6.322, 6.146, 14.447], [7.48, 0.617, 19.546], [3.35, 5.533, 16.558], [3.363, 9.93, 13.885], [5.895, 3.861, 18.4], [1.394, 10.05, 12.871], [8.103, 5.665, 15.427], [8.465, 1.954, 16.08]]}, "structure_after_r2SCAN": {"cell_angstrom": [10.5, 10.5, 29.0], "elements": "Si Si O O Si O O Si O Si Si Si O O O O Si Si O O O O Si O O O O O Si O Si O O O O O Si O Si O Si O O O O O O O O O Si O Si Si Si Si O Si O O O O O Si Si O O O O O O Si O Hf O Hf O O O O O O O O O Hf O Hf Hf O O O O O O Hf Hf O Hf Hf O O O O O O Hf Hf O Hf Hf Hf O O Hf O Hf O O Hf O Hf O O Hf Hf O Hf O O O O O O Hf O O O O Hf O Hf O O O Ti O O O O O Ti O O O O Zr O O O Zr O Zr O Zr Zr O Zr", "tags": "011000010001101000101101010110100101011010111000000101110001111011010101222121111121211212211212111121122221112122212222222212112221112211221111111111111111111111111111", "positions_angstrom": [[4.136, 7.156, 6.313], [6.987, 8.771, 12.216], [10.146, 7.053, 11.845], [8.192, 3.64, 8.632], [0.783, 10.255, 5.965], [3.46, 0.611, 8.997], [5.888, 6.121, 8.532], [3.896, 6.414, 11.646], [10.328, 5.417, 7.91], [1.398, 2.364, 6.459], [1.23, 7.497, 5.884], [8.845, 6.37, 16.13], [7.524, 7.621, 11.18], [1.045, 3.868, 6.035], [2.749, 2.796, 10.17], [9.166, 0.664, 8.83], [3.33, 0.616, 7.39], [4.938, 7.411, 8.929], [4.845, 6.604, 12.903], [4.761, 0.127, 6.851], [5.188, 1.2, 13.158], [1.914, 2.366, 14.335], [5.347, 4.935, 7.51], [3.184, 0.464, 11.602], [4.253, 4.158, 8.419], [1.834, 8.683, 17.512], [7.31, 9.97, 7.066], [1.318, 6.572, 9.87], [8.889, 6.836, 10.775], [4.71, 5.647, 6.194], [8.718, 3.701, 10.153], [0.608, 2.029, 7.84], [0.932, 1.259, 5.33], [1.06, 0.825, 10.136], [3.703, 7.352, 7.872], [3.827, 4.966, 10.988], [5.804, 9.42, 7.135], [5.287, 2.882, 10.66], [0.76, 3.55, 14.434], [8.168, 1.87, 6.685], [10.444, 1.611, 9.249], [9.794, 10.191, 6.562], [10.244, 0.683, 12.836], [5.467, 9.337, 12.0], [2.324, 6.711, 12.221], [0.265, 6.257, 5.441], [1.03, 7.616, 7.514], [5.348, 8.243, 6.066], [2.071, 10.156, 6.984], [5.714, 8.797, 8.638], [7.937, 3.423, 7.058], [10.162, 2.969, 10.074], [8.584, 0.428, 7.309], [2.632, 1.197, 10.228], [4.088, 3.71, 10.006], [1.16, 7.393, 11.252], [6.418, 3.913, 6.881], [10.377, 4.962, 6.348], [2.784, 7.264, 5.457], [4.322, 7.403, 10.423], [0.421, 4.678, 13.298], [8.677, 5.256, 10.638], [7.31, 3.411, 19.379], [0.256, 6.779, 8.679], [4.419, 10.426, 12.619], [7.178, 8.067, 13.678], [2.973, 2.084, 6.76], [9.438, 7.445, 9.359], [0.846, 8.879, 5.114], [7.898, 2.846, 11.203], [8.918, 4.305, 6.103], [8.724, 0.436, 13.262], [3.35, 0.151, 23.445], [9.97, 7.149, 21.982], [5.836, 1.9, 21.682], [8.512, 5.176, 19.411], [5.834, 5.399, 21.689], [2.735, 7.081, 15.2], [5.428, 8.762, 15.481], [4.499, 3.723, 19.884], [9.845, 9.009, 17.896], [1.393, 8.96, 11.201], [0.585, 8.897, 21.689], [4.866, 1.896, 18.242], [0.583, 5.4, 21.695], [0.467, 7.208, 18.086], [7.131, 3.014, 16.724], [2.057, 1.9, 23.074], [5.599, 0.006, 17.992], [8.599, 3.648, 23.45], [8.56, 1.905, 21.486], [4.451, 7.189, 19.738], [9.762, 0.2, 19.905], [3.312, 1.906, 21.49], [6.702, 8.618, 18.608], [9.97, 3.649, 21.979], [0.784, 0.108, 17.556], [9.324, 5.743, 17.587], [3.263, 9.115, 15.773], [8.716, 1.896, 19.328], [5.835, 8.898, 21.686], [1.669, -0.017, 15.716], [9.762, 3.658, 19.825], [3.311, 8.897, 21.493], [3.348, 3.649, 23.448], [8.557, 5.398, 21.493], [2.056, 5.398, 23.078], [3.046, 8.837, 19.391], [5.283, 6.092, 15.947], [8.484, 9.154, 19.371], [2.056, 8.898, 23.077], [1.02, 6.474, 14.179], [8.599, 0.152, 23.44], [8.597, 7.149, 23.452], [7.305, 8.898, 23.074], [1.544, 4.71, 15.356], [9.973, 0.15, 21.973], [6.158, 3.648, 23.499], [3.307, 5.398, 21.492], [7.307, 1.9, 23.07], [3.347, 7.148, 23.447], [4.723, 0.15, 21.975], [6.16, 0.151, 23.5], [0.907, 3.648, 23.506], [3.104, 1.984, 19.358], [7.305, 5.398, 23.077], [4.318, 5.325, 17.993], [5.613, 7.105, 17.859], [0.91, 0.15, 23.5], [0.907, 7.151, 23.509], [6.157, 7.15, 23.502], [1.954, 0.14, 19.249], [4.464, -0.064, 19.806], [2.039, 1.887, 17.454], [4.719, 3.649, 21.974], [8.559, 8.895, 21.491], [3.938, 3.39, 16.102], [2.01, 3.603, 19.537], [0.585, 1.901, 21.686], [4.72, 7.147, 21.976], [9.577, 1.364, 17.491], [2.904, 5.34, 19.474], [6.783, 5.68, 18.539], [8.674, 10.173, 14.712], [4.269, 8.777, 17.684], [2.95, 1.836, 15.876], [9.967, 2.91, 15.166], [7.866, 1.768, 13.693], [7.948, 10.072, 12.126], [6.148, 4.315, 13.438], [1.739, 7.219, 19.717], [7.174, 9.106, 15.457], [10.315, 6.979, 15.757], [0.866, 8.467, 13.783], [7.706, 7.557, 16.413], [1.878, 5.781, 17.678], [6.345, 2.704, 12.392], [4.148, 0.441, 16.259], [9.476, 7.137, 19.747], [7.031, 0.156, 16.502], [6.306, 6.094, 14.233], [7.302, 0.459, 19.149], [3.262, 5.314, 16.212], [3.406, 9.741, 13.717], [5.766, 3.713, 18.098], [1.378, 10.052, 12.893], [8.168, 5.512, 14.98], [8.377, 1.854, 15.799]]}, "run_times": ["melt and quench of 2 cells with the learned potential PET-MAD, 64 runs (168 atoms): 2,771 to 4,837 s each on 4 vCPUs (AMD EPYC, Intel Xeon).", "r²SCAN relaxation, 128 runs (168 atoms): 106 to 725 s each on 16 vCPUs (AMD EPYC, Intel Xeon).", "HSE06 single point, 4 runs (168 atoms): 511 to 561 s each on 16 vCPUs (AMD EPYC)."]}